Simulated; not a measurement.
{"formula": "Cs2Pa3NpO12", "space_group": "R-3m", "property": "relaxed structure and formation energy", "method": {"name": "r²SCAN", "program": "dft", "known_error": "On compounds of Pa to Cm in our tests, with or without rVV10, it missed over 50 measured formation enthalpies by 0.07 to 0.08 eV per atom and 147 volumes by 2.2% on average."}, "notes": ["A learned potential took the relaxation's first steps, and DFT finished it. No distortion of lower symmetry was looked for, except any that an order of spins or orbitals brings, so the crystal may be unstable against one.", "The values with spin–orbit coupling rest on a further run, with no atom moved. All the others leave it out. With Pa to Cm we haven't tested the coupling's effect on the formation energy against measurement, and it can differ much between functionals and between programs.", "The hull is built from a list of measured and predicted phases of these elements, in the same method. Most of those were relaxed by a learned potential and then loosely by DFT, which in a few left the potential's cell as it was.", "In our tests the cohesive energies of Th to Cm missed by up to 1 eV per atom.", "A label such as O1 counts that element's sites, in the structure's order.", "The formation energy is relative to bcc Cs, tetragonal Pa, α-Np and O₂ molecules.", "Our list of phases has no other structure of this formula, so none was compared.", "Few compounds of Pa have been made, so a missing competing phase is likelier than usual.", "Protactinium and neptunium have no stable isotopes, so this crystal is radioactive.", "Its two gaps alone don't show whether spin–orbit coupling has inverted the bands.", "Where empty 5f levels set the gap, that in r²SCAN can be far narrower than a hybrid functional's, and we haven't tested it against measurement.", "With spin–orbit coupling a gap in r²SCAN is usually too narrow, unless the bands are inverted, so it needn't be nearer the real one than the gap without."], "values": {"formation_energy_eV_per_atom": -3.269, "energy_above_hull_meV_per_atom": 27, "cohesive_energy_eV_per_atom": 6.54, "band_gap_eV": 1.08, "gap_is_direct": true, "least_direct_gap_eV": 1.08, "density_g_per_cm3": 6.34, "volume_Å3_per_atom": 20.18, "magnetic_order": "none", "formation_energy_with_spin_orbit_eV_per_atom": -3.309, "band_gap_with_spin_orbit_eV": 0.82, "least_direct_gap_with_spin_orbit_eV": 0.82, "dimensions_of_bonding": 3, "is_polar": false, "nearest_neighbours_Å": {"Np–O": 2.01, "Pa–O": 2.14, "Cs–O": 3.4}, "neighbours": {"Cs": "6 O (3 at 3.40 and 3 at 3.63 Å) [9 more O at 3.99 to 4.05 Å]", "Pa": "6 O (4 at 2.14 and 2 at 2.24 Å) [PaO₆ octahedron]", "Np": "6 O at 2.01 Å [NpO₆ octahedron]", "O1": "1 Np at 2.01 Å, 1 Pa at 2.24 Å and 1 Cs at 3.63 Å", "O2": "2 Pa at 2.14 Å (138° apart) and 1 Cs at 3.40 Å"}, "shortest_distances_of_other_pairs_Å": {"Pa–Pa": 3.99}, "lowest_mixture_of_other_formulas": [{"formula": "Pa2O5", "space_group": "R-3m", "share_of_atoms": 0.583, "formation_energy_eV_per_atom": -3.848, "structure_is_from": "our own calculations"}, {"formula": "Cs2NpO4", "space_group": "I4/mmm", "share_of_atoms": 0.389, "formation_energy_eV_per_atom": -2.701, "structure_is_from": "the Materials Project"}, {"formula": "O2", "space_group": "C2/m", "share_of_atoms": 0.028, "formation_energy_eV_per_atom": -0.028, "structure_is_from": "the Materials Project"}], "energy_above_that_mixture_meV_per_atom": 27}, "structure": {"cell": {"a": 7.985, "c": 19.739}, "sites": [["Cs", "6c", 0, 0, 0.3821], ["Pa", "9d", 0.5, 0, 0.5], ["Np", "3a", 0, 0, 0], ["O", "18h", 0.1193, 0.8807, 0.9419], ["O", "18h", 0.1276, 0.8724, 0.1904]], "relaxed_in": "r²SCAN", "before_relaxation": {"source": "a calculated one from the Alexandria database", "space_group": "R-3m", "cell": {"a": 8.038, "c": 19.861}, "sites": [["Cs", "6c", 0, 0, 0.3811], ["Pa", "9d", 0.5, 0, 0.5], ["Np", "3a", 0, 0, 0], ["O", "18h", 0.1194, 0.8806, 0.9417], ["O", "18h", 0.1273, 0.8727, 0.1902]]}}, "notes_on_the_results": {"notes": ["Through its 6 O, Pa shares corners with 4 Pa (Pa–O–Pa 138°) and 2 Np. Through its 6 O, Np shares corners with 6 Pa. That count leaves out Cs.", "The relaxed crystal is itself among the listed phases, one from Alexandria.", "No moments survive from a start with parallel spins.", "The band gap is direct, at the zone-boundary point k = (0, 0, 1.5). The conduction bands are as low at Γ, to within 0.01 eV. Here k is in the reciprocal axes of the conventional cell."]}, "run_times": {"relaxation_and_ground_state": ["The learned potential PET-OMat, first guess at the structure, which DFT may not use (18 atoms): 15 s on 4 vCPUs (AMD EPYC).", "r²SCAN single point, 3 runs (18 atoms): from 20 s (16 k-points) to 69 s (3×3×3 k-mesh, spin-polarised) on 4 vCPUs (Intel Xeon), summing to 2.4 min.", "r²SCAN single point (18 atoms, 3×3×3 k-mesh, spin-polarised): 49 s on 16 vCPUs (Intel Xeon).", "r²SCAN relaxation (18 atoms, 3×3×3 k-mesh, 7 steps): 1.7 min on 4 vCPUs (Intel Xeon).", "r²SCAN single point with band energies (18 atoms, 3×3×3 k-mesh, bands at 40 k-points): 14 s on 16 vCPUs (Intel Xeon).", "r²SCAN single point with band energies (18 atoms, 3×3×3 k-mesh, bands at 6 k-points): 26 s on 4 vCPUs (Intel Xeon).", "r²SCAN+SOC single point with band energies, 2 runs (18 atoms, 16 k-points): 58 s (bands at 10 k-points) and 1.9 min (with a search for the band edges over many further k-points) on 16 vCPUs.", "Together these used 82 vCPU-minutes."]}}